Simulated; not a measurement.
{"formula": "VIr5Al4", "space_group": "P4/mmm", "property": "Mössbauer parameters", "of": {"nucleus": "193Ir"}, "method": {"name": "r²SCAN", "program": "dft", "known_error": "These runs use the DFT code's usual PAW data, as the ground state did."}, "notes": ["The hyperfine field rests on the calculated magnetic order, leaves out its orbital and dipolar parts, which can be as large, and isn't given as a value. It has hardly been tested at this nucleus, and may be several times off.", "Spin–orbit coupling is left out, which can move the gradients at and beside Ir. In our tests it moved some heavy elements' by next to nothing, and Bi's in Bi₂Se₃ by over half.", "The gradients are those of the magnetic state, whose order, uneven filling of the orbitals or slight distortion can give a site a gradient or an asymmetry that the structure's symmetry forbids.", "The remaining notes are on the crystal's structure and ground state.", "r²SCAN can give a metal moments that are too large, or that the real one lacks, and can choose the wrong order."], "caution": "Some of these results are doubtful; see the notes after them.", "values": {"sites": {"Ir1": {"isomer_shift_mm_per_s": -0.36, "quadrupole_splitting_mm_per_s": 1.62, "Vzz_1e21_V_per_m2": 10.5, "asymmetry": 0.03, "Vzz_axis": "along c", "contact_hyperfine_field_T": null}, "Ir2": {"isomer_shift_mm_per_s": 0.41, "quadrupole_splitting_mm_per_s": 0.87, "Vzz_1e21_V_per_m2": 5.62, "asymmetry": 0.0, "Vzz_axis": "along c", "contact_hyperfine_field_T": null}, "Ir3": {"isomer_shift_mm_per_s": -0.39, "quadrupole_splitting_mm_per_s": 1.65, "Vzz_1e21_V_per_m2": 10.7, "asymmetry": 0.04, "Vzz_axis": "along c", "contact_hyperfine_field_T": null}}, "mean_isomer_shift_mm_per_s": -0.06}, "structure": {"cell": {"a": 2.924, "c": 15.806}, "sites": [["V", "1a", 0, 0, 0], ["Ir", "1d", 0.5, 0.5, 0.5], ["Ir", "2h", 0.5, 0.5, 0.1105], ["Ir", "2h", 0.5, 0.5, 0.3073], ["Al", "2g", 0, 0, 0.207], ["Al", "2g", 0, 0, 0.4026]], "relaxed_in": "r²SCAN", "starting_structure": "a calculated one from the Alexandria database"}, "ground_state": {"method": "r²SCAN", "program": "dft", "energy_above_hull_meV_per_atom": 15, "magnetic_order": "antiferromagnetic"}, "notes_on_the_results": {"notes": ["The parameters are for atoms at rest. Velocities are for the γ ray of 73 keV. The splitting has the sign of eQVzz, for the ground level's tabulated quadrupole moment Q of +751 mb (Stone, IAEA, INDC(NDS)-0833, 2021). A site's number counts its element's sites in the structure's order.", "At Ir1, a coarser mesh of k-points changes the quadrupole splitting by 0.09 mm/s.", "At Ir1 the calculation gives a contact hyperfine field of size 2.9 T.", "At Ir2, a coarser mesh of k-points changes the quadrupole splitting by 0.08 mm/s.", "At Ir2 the calculation gives a contact hyperfine field of size 15.6 T.", "At Ir3, a coarser mesh of k-points changes the quadrupole splitting by 0.12 mm/s.", "At Ir3 the calculation gives a contact hyperfine field of size 5.5 T.", "By Löwdin's projections in the DFT code, Ir1's d orbitals hold 8.19 electrons, and dxy + dx²−y² − (dxz + dyz)/2 − dz² is +0.01, with z along the axis of Vzz; Ir2's d orbitals hold 8.09 electrons, and dxy + dx²−y² − (dxz + dyz)/2 − dz² is −0.09, with z along the axis of Vzz; Ir3's d orbitals hold 8.20 electrons, and dxy + dx²−y² − (dxz + dyz)/2 − dz² is −0.01, with z along the axis of Vzz. These counts move charge from anions to cations, so they compare only between sites with like neighbours, and to about 0.03 electron. A positive imbalance makes Vzz more positive, but uneven p orbitals, which aren't counted, often outweigh it.", "The isomer shift is against Ir metal, from the density at the nucleus by a straight line that is fitted to the measured shifts of 7 sites. So few sites make the known error itself unsure, and five of them are complex ions, which we calculated in salts of our own choice.", "The remaining notes are on the crystal's structure and ground state.", "In its magnetic order, a distortion shifts atoms by up to 0.04 Å, which is averaged out in the structure that is given."]}, "run_times": {"this_property": ["r²SCAN single point with electric field gradients (40 atoms, 210 k-points, spin-polarised): 5.2 min on 16 vCPUs (Intel Xeon).", "r²SCAN single point with electric field gradients on a coarser k-mesh as a check (40 atoms, 96 k-points, spin-polarised): 2.4 min on 16 vCPUs (Intel Xeon).", "r²SCAN single point (40 atoms, 200 k-points, spin-polarised): 4.4 min on 16 vCPUs (AMD EPYC).", "Together these used 3.2 vCPU-hours."]}}